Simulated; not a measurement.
{"formula": "MgHfRhPd", "space_group": "F-43m", "property": "optical response and colour of a metal", "method": {"name": "r²SCAN", "program": "dft", "known_error": "In our tests on 21 metals, its reflectance near 633 nm missed the measured one by 4 percentage points in the median, but by 19 to 28 in copper, TiN and AuAl₂, and in an earlier test by 38 in VN."}, "notes": ["The spectrum is that of independent particles, without local fields or spin–orbit coupling. The free electrons' damping isn't calculated, but taken as 0.1 eV. The transitions between bands are smeared by 0.1 eV, and their lifetimes, which would smooth peaks and dips, are left out.", "A reflectance is a flat surface's at normal incidence, and the colour is that of its mirror reflection in daylight. They and ε are means over polarisations. The film is free-standing and has that mean ε, and the sunlight is AM1.5G. The sphere is far smaller than the wavelength, and a value for a range is a mean over photon energy. The dip is the lowest clear local minimum from 390 to 750 nm, and its place is only rough.", "The lowest plasmon is taken as the first energy at which ε₁ rises through zero with an ε₂ under 2, or under 5 if that zero is sharp. The strongest peak of energy loss can lie far higher. Over 8 eV ε₁ often grazes zero, so the plasmon can be many eV wide, and another zero could have counted. Its energy hasn't been tested against measurement."], "values": {"unscreened_plasma_energy_of_free_electrons_eV": 5.61, "lowest_plasmon_eV": 13.41, "interband_onset_eV": null, "reflectance_percent": {"450 nm": 38, "550 nm": 36, "633 nm": 47, "650 nm": 51}, "permittivity_at_633_nm": {"ε1": -2.8, "ε2": 6.9}, "dip_in_reflectance": {"wavelength_nm": 490, "reflectance_percent": 35}, "interband_ε2": {"0.5 eV": 104, "0.75 eV": 49, "1 eV": 17, "1.25 eV": 10, "1.5 eV": 10, "2 eV": 6.4, "3 eV": 11, "5 eV": 11}, "plasmonic_quality_−ε1/ε2_at_633_nm": 0.4, "colour_CIELAB": {"L*": 67, "a*": 7, "b*": -1, "C*": 7}, "sunlight_absorbed_by_an_opaque_piece_percent": 39, "daylight_through_a_10_nm_film_percent": 47, "absorption_of_a_small_sphere_in_water_um2_per_um3": {"400 to 700 nm": 22, "700 to 1350 nm": 6.8}, "mean_interband_ε2_from_800_to_2500_nm": 31}, "structure": {"cell": {"a": 6.405}, "sites": [["Mg", "4a", 0, 0, 0], ["Hf", "4b", 0.5, 0.5, 0.5], ["Rh", "4c", 0.25, 0.25, 0.25], ["Pd", "4d", 0.75, 0.75, 0.75]], "relaxed_in": "r²SCAN", "starting_structure": "a calculated one from the Alexandria database"}, "ground_state": {"method": "r²SCAN", "program": "dft", "energy_above_hull_meV_per_atom": 55, "magnetic_order": "none"}, "notes_on_the_results": {"notes": ["The mean ε₁ first rises through zero at 2.09 eV, but with an ε₂ of 7.0 that is too damped to count as a plasmon. The lowest zero that is sharp, or has little loss, is the plasmon at 13.41 eV.", "Up to 8 eV, the mean ε₂ of the transitions between bands has local peaks of 110 at 0.4 eV, 13 at 3.7 eV and 11 at 5.2 eV. It is already over 1 at 0.3 eV, the lowest energy that is looked at, so no onset is given. A clear window, in which it stays under 1 just above the plasmon, is looked for only where the plasmon lies under 5 eV.", "Between 0.5 and 5 eV, a small sphere of it in water absorbs with its most prominent peak at 1.97 eV, where its cross-section for each volume is 30 μm² per μm³ and ε is −2.5 + 6.9i. By 5 eV that cross-section has risen further, to 43. The sphere's plasmon needs ε₁ near −3.5 and a small ε₂."]}, "run_times": {"this_property": ["r²SCAN single point with independent-particle optics (4 atoms, 1,024 k-points, 73 bands, k·p interpolation between the k-points): 29 s on 4 vCPUs (Intel Xeon)."]}}